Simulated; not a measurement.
{"series": "A free film of a compound in the phase rutile (P4₂/mnm) with (110) faces, 6 layers of cations thick, in a 2×1 cell, at its crystal's own lattice, bare, doped with 1 × (2 Ga for the host's cation and 1 O vacancy) in the cell", "what_changes": "the compound", "about": "These values are gathered from the members' own records, and the series may have further members that aren't given here. A pair of members is compared in the methods that have both. The methods disagree on it if two put it in opposite orders, each by more than any stated margin, and it's otherwise too close to tell if one is within that margin. Signs are counted likewise. A percentage is null where the mean size is within the margin. Agreement between methods doesn't show that they're right.", "quantities": [{"quantity": "the segregation energy from the middle to the top layer, in eV for each atom of the first-named dopant", "methods_and_checks": ["Single points, in VASP unless another code is named, on r²SCAN+rVV10 structures that the learned potential PET-MAD searched, at 0 K with static nuclei. One-shot HSE06 is HSE06's energy and levels on r²SCAN+rVV10's orbitals, without self-consistency. Each member is in the lowest form that was found to keep its phase and its dopants' depth, and their sites in those needn't be alike. r²SCAN+rVV10's segregation energies, against 4 estimated from annealed surfaces (Y in ZrO2 and Al2O3, Ca in MgO and Mg in Al2O3): 143% off on average (our mark is 50%), and 3 are too large in size; 4 of 4 have the right sign. This missed our marks. Their trends across dopants, and the solution energies, are unchecked. A search with twice the effort, from another seed, found a lower form, by over 0.05 eV a cell, in 3 of 35 of the dopants' depths that keep their phase. The largest gain was 1.05 eV a cell, or 70% of their mean solution energy."], "members": [{"member": "TiO2", "r²SCAN+rVV10": -0.285, "r²SCAN": -0.274, "PBEsol": -0.274, "LDA": -0.253, "one-shot HSE06": -0.294}, {"member": "SnO2", "r²SCAN+rVV10": -0.592, "r²SCAN": -0.578, "PBEsol": -0.506, "LDA": -0.484, "one-shot HSE06": -0.61}], "agreement": {"margin": 0.03, "all methods": {"on_each_member's_sign": {"agree": 2, "disagree": 0}, "on_each_pair's_order": {"agree": 1, "disagree": 0}}, "r²SCAN against r²SCAN+rVV10": {"on_each_member's_sign": {"agree": 2, "disagree": 0}, "on_each_pair's_order": {"agree": 1, "disagree": 0}, "mean_difference": 0.0125, "mean_absolute_difference_as_percent_of_the_mean_size": 2.9, "mean_absolute_difference_in_changes_between_members_as_percent_of_their_mean_size": 1.0}, "PBEsol against r²SCAN+rVV10": {"on_each_member's_sign": {"agree": 2, "disagree": 0}, "on_each_pair's_order": {"agree": 1, "disagree": 0}, "mean_difference": 0.0485, "mean_absolute_difference_as_percent_of_the_mean_size": 11.1, "mean_absolute_difference_in_changes_between_members_as_percent_of_their_mean_size": 24.4}, "LDA against r²SCAN+rVV10": {"on_each_member's_sign": {"agree": 2, "disagree": 0}, "on_each_pair's_order": {"agree": 1, "disagree": 0}, "mean_difference": 0.07, "mean_absolute_difference_as_percent_of_the_mean_size": 16.0, "mean_absolute_difference_in_changes_between_members_as_percent_of_their_mean_size": 24.8}, "one-shot HSE06 against r²SCAN+rVV10": {"on_each_member's_sign": {"agree": 2, "disagree": 0}, "on_each_pair's_order": {"agree": 1, "disagree": 0}, "mean_difference": -0.0135, "mean_absolute_difference_as_percent_of_the_mean_size": 3.1, "mean_absolute_difference_in_changes_between_members_as_percent_of_their_mean_size": 2.9}}}, {"quantity": "the segregation energy from the middle to the second layer, in eV for each atom of the first-named dopant", "methods_and_checks": ["Single points, in VASP unless another code is named, on r²SCAN+rVV10 structures that the learned potential PET-MAD searched, at 0 K with static nuclei. One-shot HSE06 is HSE06's energy and levels on r²SCAN+rVV10's orbitals, without self-consistency. Each member is in the lowest form that was found to keep its phase and its dopants' depth, and their sites in those needn't be alike. r²SCAN+rVV10's segregation energies, against 4 estimated from annealed surfaces (Y in ZrO2 and Al2O3, Ca in MgO and Mg in Al2O3): 143% off on average (our mark is 50%), and 3 are too large in size; 4 of 4 have the right sign. This missed our marks. Their trends across dopants, and the solution energies, are unchecked. A search with twice the effort, from another seed, found a lower form, by over 0.05 eV a cell, in 3 of 35 of the dopants' depths that keep their phase. The largest gain was 1.05 eV a cell, or 70% of their mean solution energy."], "members": [{"member": "TiO2", "r²SCAN+rVV10": 0.045, "r²SCAN": 0.05, "PBEsol": 0.053, "LDA": 0.044, "one-shot HSE06": 0.042}, {"member": "SnO2", "r²SCAN+rVV10": 0.035, "r²SCAN": 0.039, "PBEsol": 0.044, "LDA": 0.048, "one-shot HSE06": 0.044}], "agreement": {"margin": 0.03, "all methods": {"on_each_member's_sign": {"agree": 2, "disagree": 0}, "on_each_pair's_order": {"agree": 0, "disagree": 0, "too_close_to_tell": 1}}, "r²SCAN against r²SCAN+rVV10": {"on_each_member's_sign": {"agree": 2, "disagree": 0}, "on_each_pair's_order": {"agree": 0, "disagree": 0, "too_close_to_tell": 1}, "mean_difference": 0.0045, "mean_absolute_difference_as_percent_of_the_mean_size": 11.3, "mean_absolute_difference_in_changes_between_members_as_percent_of_their_mean_size": null}, "PBEsol against r²SCAN+rVV10": {"on_each_member's_sign": {"agree": 2, "disagree": 0}, "on_each_pair's_order": {"agree": 0, "disagree": 0, "too_close_to_tell": 1}, "mean_difference": 0.0085, "mean_absolute_difference_as_percent_of_the_mean_size": 21.2, "mean_absolute_difference_in_changes_between_members_as_percent_of_their_mean_size": null}, "LDA against r²SCAN+rVV10": {"on_each_member's_sign": {"agree": 2, "disagree": 0}, "on_each_pair's_order": {"agree": 0, "disagree": 0, "too_close_to_tell": 1}, "mean_difference": 0.006, "mean_absolute_difference_as_percent_of_the_mean_size": 17.5, "mean_absolute_difference_in_changes_between_members_as_percent_of_their_mean_size": null}, "one-shot HSE06 against r²SCAN+rVV10": {"on_each_member's_sign": {"agree": 2, "disagree": 0}, "on_each_pair's_order": {"agree": 0, "disagree": 0, "too_close_to_tell": 1}, "mean_difference": 0.003, "mean_absolute_difference_as_percent_of_the_mean_size": 15.0, "mean_absolute_difference_in_changes_between_members_as_percent_of_their_mean_size": null}}}, {"quantity": "the segregation energy from the second to the top layer, in eV for each atom of the first-named dopant", "methods_and_checks": ["Single points, in VASP unless another code is named, on r²SCAN+rVV10 structures that the learned potential PET-MAD searched, at 0 K with static nuclei. One-shot HSE06 is HSE06's energy and levels on r²SCAN+rVV10's orbitals, without self-consistency. Each member is in the lowest form that was found to keep its phase and its dopants' depth, and their sites in those needn't be alike. r²SCAN+rVV10's segregation energies, against 4 estimated from annealed surfaces (Y in ZrO2 and Al2O3, Ca in MgO and Mg in Al2O3): 143% off on average (our mark is 50%), and 3 are too large in size; 4 of 4 have the right sign. This missed our marks. Their trends across dopants, and the solution energies, are unchecked. A search with twice the effort, from another seed, found a lower form, by over 0.05 eV a cell, in 3 of 35 of the dopants' depths that keep their phase. The largest gain was 1.05 eV a cell, or 70% of their mean solution energy."], "members": [{"member": "TiO2", "r²SCAN+rVV10": -0.33, "r²SCAN": -0.323, "PBEsol": -0.327, "LDA": -0.297, "one-shot HSE06": -0.336}, {"member": "SnO2", "r²SCAN+rVV10": -0.628, "r²SCAN": -0.617, "PBEsol": -0.55, "LDA": -0.532, "one-shot HSE06": -0.654}], "agreement": {"margin": 0.03, "all methods": {"on_each_member's_sign": {"agree": 2, "disagree": 0}, "on_each_pair's_order": {"agree": 1, "disagree": 0}}, "r²SCAN against r²SCAN+rVV10": {"on_each_member's_sign": {"agree": 2, "disagree": 0}, "on_each_pair's_order": {"agree": 1, "disagree": 0}, "mean_difference": 0.009, "mean_absolute_difference_as_percent_of_the_mean_size": 1.9, "mean_absolute_difference_in_changes_between_members_as_percent_of_their_mean_size": 1.3}, "PBEsol against r²SCAN+rVV10": {"on_each_member's_sign": {"agree": 2, "disagree": 0}, "on_each_pair's_order": {"agree": 1, "disagree": 0}, "mean_difference": 0.0405, "mean_absolute_difference_as_percent_of_the_mean_size": 8.5, "mean_absolute_difference_in_changes_between_members_as_percent_of_their_mean_size": 25.2}, "LDA against r²SCAN+rVV10": {"on_each_member's_sign": {"agree": 2, "disagree": 0}, "on_each_pair's_order": {"agree": 1, "disagree": 0}, "mean_difference": 0.0645, "mean_absolute_difference_as_percent_of_the_mean_size": 13.5, "mean_absolute_difference_in_changes_between_members_as_percent_of_their_mean_size": 21.1}, "one-shot HSE06 against r²SCAN+rVV10": {"on_each_member's_sign": {"agree": 2, "disagree": 0}, "on_each_pair's_order": {"agree": 1, "disagree": 0}, "mean_difference": -0.016, "mean_absolute_difference_as_percent_of_the_mean_size": 3.3, "mean_absolute_difference_in_changes_between_members_as_percent_of_their_mean_size": 6.7}}}, {"quantity": "the solution energy in the middle, against the dopants' and the host's own compounds, in eV for each atom of the first-named dopant", "methods_and_checks": ["Single points, in VASP unless another code is named, on r²SCAN+rVV10 structures that the learned potential PET-MAD searched, at 0 K with static nuclei. One-shot HSE06 is HSE06's energy and levels on r²SCAN+rVV10's orbitals, without self-consistency. Each member is in the lowest form that was found to keep its phase and its dopants' depth, and their sites in those needn't be alike. r²SCAN+rVV10's segregation energies, against 4 estimated from annealed surfaces (Y in ZrO2 and Al2O3, Ca in MgO and Mg in Al2O3): 143% off on average (our mark is 50%), and 3 are too large in size; 4 of 4 have the right sign. This missed our marks. Their trends across dopants, and the solution energies, are unchecked. A search with twice the effort, from another seed, found a lower form, by over 0.05 eV a cell, in 3 of 35 of the dopants' depths that keep their phase. The largest gain was 1.05 eV a cell, or 70% of their mean solution energy."], "members": [{"member": "TiO2", "r²SCAN+rVV10": 0.929, "r²SCAN": 0.9, "PBEsol": 0.843, "LDA": 0.832, "one-shot HSE06": 0.876}, {"member": "SnO2", "r²SCAN+rVV10": 0.917, "r²SCAN": 0.857, "PBEsol": 0.775, "LDA": 0.869, "one-shot HSE06": 0.847}], "agreement": {"margin": 0.03, "all methods": {"on_each_member's_sign": {"agree": 2, "disagree": 0}, "on_each_pair's_order": {"agree": 0, "disagree": 1}}, "r²SCAN against r²SCAN+rVV10": {"on_each_member's_sign": {"agree": 2, "disagree": 0}, "on_each_pair's_order": {"agree": 0, "disagree": 0, "too_close_to_tell": 1}, "mean_difference": -0.0445, "mean_absolute_difference_as_percent_of_the_mean_size": 4.8, "mean_absolute_difference_in_changes_between_members_as_percent_of_their_mean_size": null}, "PBEsol against r²SCAN+rVV10": {"on_each_member's_sign": {"agree": 2, "disagree": 0}, "on_each_pair's_order": {"agree": 0, "disagree": 0, "too_close_to_tell": 1}, "mean_difference": -0.114, "mean_absolute_difference_as_percent_of_the_mean_size": 12.4, "mean_absolute_difference_in_changes_between_members_as_percent_of_their_mean_size": null}, "LDA against r²SCAN+rVV10": {"on_each_member's_sign": {"agree": 2, "disagree": 0}, "on_each_pair's_order": {"agree": 0, "disagree": 0, "too_close_to_tell": 1}, "mean_difference": -0.0725, "mean_absolute_difference_as_percent_of_the_mean_size": 7.9, "mean_absolute_difference_in_changes_between_members_as_percent_of_their_mean_size": null}, "one-shot HSE06 against r²SCAN+rVV10": {"on_each_member's_sign": {"agree": 2, "disagree": 0}, "on_each_pair's_order": {"agree": 0, "disagree": 0, "too_close_to_tell": 1}, "mean_difference": -0.0615, "mean_absolute_difference_as_percent_of_the_mean_size": 6.7, "mean_absolute_difference_in_changes_between_members_as_percent_of_their_mean_size": null}}}, {"quantity": "the solution energy in the top layer, against the dopants' and the host's own compounds, in eV for each atom of the first-named dopant", "methods_and_checks": ["Single points, in VASP unless another code is named, on r²SCAN+rVV10 structures that the learned potential PET-MAD searched, at 0 K with static nuclei. One-shot HSE06 is HSE06's energy and levels on r²SCAN+rVV10's orbitals, without self-consistency. Each member is in the lowest form that was found to keep its phase and its dopants' depth, and their sites in those needn't be alike. r²SCAN+rVV10's segregation energies, against 4 estimated from annealed surfaces (Y in ZrO2 and Al2O3, Ca in MgO and Mg in Al2O3): 143% off on average (our mark is 50%), and 3 are too large in size; 4 of 4 have the right sign. This missed our marks. Their trends across dopants, and the solution energies, are unchecked. A search with twice the effort, from another seed, found a lower form, by over 0.05 eV a cell, in 3 of 35 of the dopants' depths that keep their phase. The largest gain was 1.05 eV a cell, or 70% of their mean solution energy."], "members": [{"member": "TiO2", "r²SCAN+rVV10": 0.644, "r²SCAN": 0.626, "PBEsol": 0.569, "LDA": 0.579, "one-shot HSE06": 0.582}, {"member": "SnO2", "r²SCAN+rVV10": 0.325, "r²SCAN": 0.279, "PBEsol": 0.269, "LDA": 0.385, "one-shot HSE06": 0.237}], "agreement": {"margin": 0.03, "all methods": {"on_each_member's_sign": {"agree": 2, "disagree": 0}, "on_each_pair's_order": {"agree": 1, "disagree": 0}}, "r²SCAN against r²SCAN+rVV10": {"on_each_member's_sign": {"agree": 2, "disagree": 0}, "on_each_pair's_order": {"agree": 1, "disagree": 0}, "mean_difference": -0.032, "mean_absolute_difference_as_percent_of_the_mean_size": 6.6, "mean_absolute_difference_in_changes_between_members_as_percent_of_their_mean_size": 8.8}, "PBEsol against r²SCAN+rVV10": {"on_each_member's_sign": {"agree": 2, "disagree": 0}, "on_each_pair's_order": {"agree": 1, "disagree": 0}, "mean_difference": -0.0655, "mean_absolute_difference_as_percent_of_the_mean_size": 13.5, "mean_absolute_difference_in_changes_between_members_as_percent_of_their_mean_size": 6.0}, "LDA against r²SCAN+rVV10": {"on_each_member's_sign": {"agree": 2, "disagree": 0}, "on_each_pair's_order": {"agree": 1, "disagree": 0}, "mean_difference": -0.0025, "mean_absolute_difference_as_percent_of_the_mean_size": 12.9, "mean_absolute_difference_in_changes_between_members_as_percent_of_their_mean_size": 39.2}, "one-shot HSE06 against r²SCAN+rVV10": {"on_each_member's_sign": {"agree": 2, "disagree": 0}, "on_each_pair's_order": {"agree": 1, "disagree": 0}, "mean_difference": -0.075, "mean_absolute_difference_as_percent_of_the_mean_size": 15.5, "mean_absolute_difference_in_changes_between_members_as_percent_of_their_mean_size": 8.2}}}, {"quantity": "the change in the top's vacuum level over the bottom's, with the dopants in the top layer, in eV", "methods_and_checks": ["Single points, in VASP unless another code is named, on r²SCAN+rVV10 structures that the learned potential PET-MAD searched, at 0 K with static nuclei. One-shot HSE06 is HSE06's energy and levels on r²SCAN+rVV10's orbitals, without self-consistency. Each member is in the lowest form that was found to keep its phase and its dopants' depth, and their sites in those needn't be alike. It hasn't been checked against measurements. A search with twice the effort, from another seed, found a lower form, by over 0.05 eV a cell, in 3 of 35 of the dopants' depths that keep their phase. The largest gain was 1.05 eV a cell, or 70% of their mean solution energy. A doped film often has several nearly tied forms, and which is lowest can change the vacuum's step by 1 eV, or as much as its whole size."], "members": [{"member": "TiO2", "r²SCAN+rVV10": -0.34, "r²SCAN": -0.34, "PBEsol": -0.33, "LDA": -0.33}, {"member": "SnO2", "r²SCAN+rVV10": 0.08, "r²SCAN": 0.09, "PBEsol": 0.1, "LDA": 0.09}], "agreement": {"margin": 0.05, "all methods": {"on_each_member's_sign": {"agree": 2, "disagree": 0}, "on_each_pair's_order": {"agree": 1, "disagree": 0}}, "r²SCAN against r²SCAN+rVV10": {"on_each_member's_sign": {"agree": 2, "disagree": 0}, "on_each_pair's_order": {"agree": 1, "disagree": 0}, "mean_difference": 0.005, "mean_absolute_difference_as_percent_of_the_mean_size": 2.4, "mean_absolute_difference_in_changes_between_members_as_percent_of_their_mean_size": 2.4}, "PBEsol against r²SCAN+rVV10": {"on_each_member's_sign": {"agree": 2, "disagree": 0}, "on_each_pair's_order": {"agree": 1, "disagree": 0}, "mean_difference": 0.015, "mean_absolute_difference_as_percent_of_the_mean_size": 7.1, "mean_absolute_difference_in_changes_between_members_as_percent_of_their_mean_size": 2.4}, "LDA against r²SCAN+rVV10": {"on_each_member's_sign": {"agree": 2, "disagree": 0}, "on_each_pair's_order": {"agree": 1, "disagree": 0}, "mean_difference": 0.01, "mean_absolute_difference_as_percent_of_the_mean_size": 4.8, "mean_absolute_difference_in_changes_between_members_as_percent_of_their_mean_size": 0.0}}}]}